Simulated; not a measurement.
{"formula": "Y2TiPt9", "space_group": "P4/mmm", "property": "optical response and colour of a metal", "method": {"name": "r²SCAN", "program": "dft", "known_error": "In our tests on 21 metals, its reflectance near 633 nm missed the measured one by 4 percentage points in the median, but by 19 to 28 in copper, TiN and AuAl₂, and in an earlier test by 38 in VN."}, "notes": ["The spectrum is that of independent particles, without local fields or spin–orbit coupling. The free electrons' damping isn't calculated, but taken as 0.1 eV. The transitions between bands are smeared by 0.1 eV, and their lifetimes, which would smooth peaks and dips, are left out.", "A reflectance is a flat surface's at normal incidence, and the colour is that of its mirror reflection in daylight. They and ε are means over polarisations. The film is free-standing and has that mean ε, and the sunlight is AM1.5G. The sphere is far smaller than the wavelength, and a value for a range is a mean over photon energy.", "The lowest plasmon is taken as the first energy at which ε₁ rises through zero with an ε₂ under 2, or under 5 if that zero is sharp. The strongest peak of energy loss can lie far higher. Over 8 eV ε₁ often grazes zero, so the plasmon can be many eV wide, and another zero could have counted. Its energy hasn't been tested against measurement."], "values": {"unscreened_plasma_energy_of_free_electrons_eV": 3.75, "least_unscreened_plasma_energy_over_polarisations_eV": 3.53, "polarisation_of_plasmon_and_onset": "none, as they are those of the mean ε", "lowest_plasmon_eV": 12.46, "interband_onset_eV": null, "reflectance_percent": {"450 nm": 63, "550 nm": 59, "633 nm": 58, "650 nm": 58}, "permittivity_at_633_nm": {"ε1": 14, "ε2": 34}, "interband_ε2": {"0.5 eV": 21, "0.75 eV": 16, "1 eV": 22, "1.25 eV": 31, "1.5 eV": 30, "2 eV": 34, "3 eV": 23, "5 eV": 9.8}, "colour_CIELAB": {"L*": 82, "a*": 0, "b*": -3, "C*": 3}, "sunlight_absorbed_by_an_opaque_piece_percent": 42, "daylight_through_a_10_nm_film_percent": 12, "width_of_hyperbolic_range_eV": 0.0, "absorption_of_a_small_sphere_in_water_um2_per_um3": {"400 to 700 nm": 8.1, "700 to 1350 nm": 2.9}, "mean_interband_ε2_from_800_to_2500_nm": 23}, "structure": {"cell": {"a": 4.04, "c": 12.109}, "sites": [["Y", "2g", 0, 0, 0.3298], ["Ti", "1a", 0, 0, 0], ["Pt", "1c", 0.5, 0.5, 0], ["Pt", "2e", 0, 0.5, 0.5], ["Pt", "2h", 0.5, 0.5, 0.3263], ["Pt", "4i", 0, 0.5, 0.1527]], "relaxed_in": "r²SCAN", "starting_structure": "a guess, made by putting other elements into a known structure and scaling its cell"}, "ground_state": {"method": "r²SCAN", "program": "dft", "energy_above_hull_meV_per_atom": 1, "magnetic_order": "none"}, "notes_on_the_results": {"notes": ["The free electrons' plasma energy is 3.75 eV (3.8 across c and 3.5 along c). The mean ε₁ first rises through zero at 0.67 eV, but with an ε₂ of 21 that is too damped to count as a plasmon. The lowest zero that is sharp, or has little loss, is the plasmon at 12.46 eV.", "Up to 8 eV, the mean ε₂ of the transitions between bands has a local peak of 35 at 2.1 eV. It is already over 1 at 0.3 eV, the lowest energy that is looked at, so no onset is given. A clear window, in which it stays under 1 just above the plasmon, is looked for only where the plasmon lies under 5 eV.", "The absorption of a small sphere of it in water has no strong, clear peak between 0.5 and 5 eV, but rises to 56 μm² per μm³ by 5 eV. The sphere's plasmon needs ε₁ near −3.5 and a small ε₂."]}, "run_times": {"this_property": ["r²SCAN single point with independent-particle optics (12 atoms, 324 k-points, 162-point k-mesh for the optics, 219 bands, k·p interpolation between the k-points): 2.6 min on 4 vCPUs (AMD EPYC)."]}}